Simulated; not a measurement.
{"formula": "KNaAuP", "space_group": "P2_1/m", "property": "orbital make-up of the electronic states", "method": {"name": "r²SCAN+rVV10, with Löwdin's projections of the states", "program": "our DFT code", "known_error": "In our tests on 61 crystals, our DFT code and VASP agreed within 0.05 eV on a centre and 1 point on a share nine times in ten, but another choice of orbitals often changes a share by 10 to 60% of itself, and typically moves a centre by 0.1 eV, or by 0.3 for an early metal's d and 0.7 for a metal's p."}, "notes": ["Our DFT code projects the states on free atoms' orbitals, made orthogonal by Löwdin's method, and our own script averages over energy, so counts and shares are approximate.", "A shell's centre is the mean energy of the middle 80% of its filled states, over all its element's atoms, and its marks are the means around their 10% and 90% points. Its count includes its share of the bonds, so a formally empty shell has one too.", "Energies are from the valence-band top, and states are counted down to −12 eV, or −17 for K 3p and P 3p. A shell may have gaps between its marks, so its centre is a mean and needn't be a level. Weight in a distant band can pull a mark far out, and the centre too.", "The shares of the highest filled and the lowest empty state are means over any states that are degenerate with them. Those within 0.3 eV can differ, since a flatter band nearby can outweigh that state.", "These states are calculated without spin–orbit coupling, which would split Au 5d.", "The remaining notes are on the crystal's structure and ground state.", "With spin–orbit coupling a gap in r²SCAN+rVV10 is usually too narrow, so it needn't be nearer the real one than the gap without."], "caution": "Some of these results are doubtful; see the notes after them.", "structure": {"cell": {"a": 5.662, "b": 5.804, "c": 6.088, "beta": 104.52}, "sites": [["K", "2e", 0.4559, 0.25, 0.8224], ["Na", "2e", 0.8218, 0.25, 0.4924], ["Au", "2a", 0, 0, 0], ["P", "2e", 0.2414, 0.25, 0.2854]], "relaxed_in": "r²SCAN+rVV10", "starting_structure": "a calculated one from the Open Quantum Materials Database"}, "values": {"filled_shells": {"K 3p": {"electrons_per_atom": 6.0, "centre_eV": -14.47, "lower_mark_eV": -14.6, "upper_mark_eV": -14.3}, "Au 5d": {"electrons_per_atom": 9.7, "centre_eV": -4.13, "lower_mark_eV": -5.3, "upper_mark_eV": -2.7}, "P 3p": {"electrons_per_atom": 4.4, "centre_eV": -1.81, "lower_mark_eV": -4.9, "upper_mark_eV": -0.3}}, "shares_within_0.3_eV_of_the_valence_band_top_percent": {"P 3p": 66, "Au 5d": 20, "the rest": 14}, "shares_within_0.3_eV_of_the_conduction_band_bottom_percent": {"P 3p": 8, "Au 5d": 1, "the rest": 90}, "shares_of_the_highest_filled_state_percent": {"P 3p": 77, "Au 5d": 13, "the rest": 10}, "shares_of_the_lowest_empty_state_percent": {"P 3p": 4, "the rest": 96}}, "ground_state": {"method": "r²SCAN+rVV10", "program": "our DFT code", "energy_above_hull_meV_per_atom": 23, "magnetic_order": "none"}, "notes_on_the_results": {"notes": ["The highest energy at which K 3p holds most of the states is −14.31 eV, and the next band begins 3.40 eV above that.", "The rest of the states lies in shells that aren't named, such as most elements' outer s, or in no orbital, as between the atoms. At the conduction-band bottom it is so large that the named shells are a poor description. Most metals' empty p shells aren't projected on, so their neighbours' counts and shares take in part of that weight.", "The remaining notes are on the crystal's structure and ground state.", "At its size, the gap in r²SCAN+rVV10 is typically 20 to 40% too narrow, by our tests, and can be under half the real one."]}, "run_times": {"this_property": ["Our DFT code, r²SCAN+rVV10 single point with density of states (8 atoms, 150 k-points, 10×10×10 k-mesh for the density of states): 27 s on 16 vCPUs (Intel Xeon)."]}}